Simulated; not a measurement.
{"formula": "Tl2NbOF5", "space_group": "I4mm", "property": "relaxed structure and formation energy", "method": {"name": "r²SCAN+rVV10", "program": "our DFT code", "known_error": "On layered crystals in our tests, it missed measured formation enthalpies by 0.08 eV per atom and volumes by 1.9% on average; but in 131 F-rich crystals, r²SCAN+rVV10, mostly without a U, made every volume smaller than the measured one, by 6% on average. Its competing phases and elements may have used any of our builds. Put on one zero, their energies agreed within 0.13 meV per atom in nine of ten, but about one magnetic run in fifty ended in another state."}, "notes": ["A learned potential took the relaxation's first steps, and DFT finished it. No distortion of lower symmetry was looked for, except any that an order of spins or orbitals brings, so the crystal may be unstable against one.", "The values with spin–orbit coupling rest on a further run, with no atom moved. All the others leave it out. In our tests on six compounds, our DFT code and VASP differed by 0.01 eV per atom on average in the coupling's effect on the formation energy.", "The hull is built from a list of measured and predicted phases of these elements, in the same method. Most of those were relaxed by a learned potential and then loosely by DFT, which in a few left the potential's cell as it was.", "In our tests the cohesive energies of 22 transition metals missed by 0.4 eV per atom on average, and a compound carries its elements' errors in proportion.", "Without spin–orbit coupling, which lowers free atoms of Tl, Pb, Bi and Po, the cohesive energy is too high.", "A label such as F1 counts that element's sites, in the structure's order.", "The formation energy is relative to hcp Tl, bcc Nb, O₂ molecules and F₂ molecules.", "Our list of phases has no other structure of this formula, so none was compared.", "In a wide-gap oxide of Ti, V, Nb, Ta, Mo or W, the gap in r²SCAN+rVV10 is typically 0 to 15% below the measured edge of absorption, by our tests."], "structure": {"cell": {"a": 5.784, "c": 9.51}, "sites": [["Tl", "4b", 0, 0.5, 0], ["Nb", "2a", 0, 0, 0.2509], ["O", "2a", 0, 0, 0.4368], ["F", "2a", 0, 0, 0.0288], ["F", "8c", 0.2356, 0.2356, 0.2246]], "relaxed_in": "r²SCAN+rVV10", "before_relaxation": {"source": "a calculated one from the Alexandria database", "space_group": "I4mm", "cell": {"a": 5.992, "c": 10.041}, "sites": [["Tl", "4b", 0, 0.5, 0], ["Nb", "2a", 0, 0, 0.241], ["O", "2a", 0, 0, 0.42], ["F", "2a", 0, 0, 0.0254], ["F", "8c", 0.2314, 0.2314, 0.2144]]}}, "values": {"formation_energy_eV_per_atom": -2.704, "energy_above_hull_meV_per_atom": 42, "cohesive_energy_eV_per_atom": 4.79, "band_gap_eV": 3.88, "gap_is_direct": false, "least_direct_gap_eV": 4.08, "density_g_per_cm3": 6.4, "volume_Å3_per_atom": 17.67, "magnetic_order": "none", "formation_energy_with_spin_orbit_eV_per_atom": -2.659, "band_gap_with_spin_orbit_eV": 3.86, "least_direct_gap_with_spin_orbit_eV": 4.06, "dimensions_of_bonding": 3, "is_polar": true, "nearest_neighbours_Å": {"Nb–O": 1.77, "Nb–F": 1.94, "Tl–F": 2.9}, "neighbours": {"Tl": "10 F (2 at 2.90, 4 at 2.96 and 4 at 3.32 Å) and 2 O at 2.95 Å", "Nb": "1 O at 1.77 Å and 5 F (4 at 1.94 and 1 at 2.11 Å) [NbOF₅ octahedron, uneven bonds, angles 83 to 97°]", "O": "1 Nb at 1.77 Å and 4 Tl at 2.95 Å", "F1": "1 Nb at 2.11 Å and 4 Tl at 2.90 Å", "F2": "1 Nb at 1.94 Å and 4 Tl (2 at 2.96 and 2 at 3.32 Å)"}, "shortest_distances_of_other_pairs_Å": {"Tl–Nb": 3.74}, "lowest_mixture_of_other_formulas": [{"formula": "Tl5Nb3OF18", "space_group": "I4cm", "share_of_atoms": 0.5, "formation_energy_eV_per_atom": -2.924, "structure_is_by_analogy": true}, {"formula": "Tl2NbO2F3", "space_group": "Pnma", "share_of_atoms": 0.296, "formation_energy_eV_per_atom": -2.547, "structure_is_by_analogy": true}, {"formula": "Tl3NbOF6", "space_group": "P2_12_12_1", "share_of_atoms": 0.204, "formation_energy_eV_per_atom": -2.599, "structure_is_by_analogy": true}], "energy_above_that_mixture_meV_per_atom": 42}, "notes_on_the_results": {"notes": ["Through its 2 O and 10 F, Tl shares faces with 6 Tl and 4 Nb, and corners with 12 Tl. Through its 1 O and 5 F, Nb shares faces with 8 Tl.", "The relaxed crystal is itself among the listed phases, one from Alexandria.", "No moments survive from a start with parallel spins.", "The band gap is indirect, from the zone-boundary point k = (0.5, 0.5, 0) to the zone-boundary point k = (0, 0, 1). The least direct gap lies at the zone-boundary point k = (0.5, 0.5, 0). Here k is in the reciprocal axes of the conventional cell."]}, "run_times": {"relaxation_and_ground_state": ["The learned potential PET-MAD, first guess at the structure, which DFT may not use (9 atoms): 13 s on 4 vCPUs (AMD EPYC).", "Our DFT code, r²SCAN+rVV10 single point, 2 runs (9 atoms): 6 s (75 k-points, spin-polarised) and 8 s (36 k-points) on 4 vCPUs.", "Our DFT code, r²SCAN+rVV10 relaxation, 2 runs (9 atoms): 14 s (245 k-points, 2 steps) and 18 s (75 k-points, 9 steps) on 4 vCPUs.", "Our DFT code, r²SCAN+rVV10 single point with band energies, 2 runs (9 atoms, 75 k-points): 13 s (bands at 24 k-points) and 21 s (bands at 61 k-points) on 4 vCPUs (Intel Xeon).", "Our DFT code, r²SCAN+rVV10+SOC single point with band energies (9 atoms, 36 k-points, bands at 10 k-points): 23 s on 4 vCPUs (Intel Xeon).", "Together these used 7.7 vCPU-minutes."]}}